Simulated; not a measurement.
{"material": "amorphous SiO₂/largely crystalline HfO₂ with an oxide layer of 75% Ta and 25% Ba", "family": "dipole layers between amorphous silica and largely crystalline hafnia", "design": {"dopant": "Ta", "codopant": "Ba", "share": 25}, "added_cations_1e14_per_cm2": {"Ba": 1.81, "Ta": 5.44}, "method": "Learned potentials made this structure. NEP89 quenched the two films, and PET-MAD relaxed them, and then, with every mass set to 25 u, melted the middle of the stack at 5000 K, held it at 3200 K for 4.5 ps, cooled it to 1400 K in 9 ps and then to 100 K, and relaxed it. r²SCAN at 500 eV (PAW, Γ point, dipole correction) then relaxed it for up to 12 steps, towards 0.12 eV/Å. Atoms tagged 0 stayed where the potentials put them, and those tagged 2 moved as one body. The undoped stacks' and crystalline oxides' values were calculated beforehand in the DFT code, with the same PAW files. A threshold shift is the vacuum step of a blank, which is the same stack with a layer of HfO₂, less this stack's.", "check_against_measurements": "This method missed its check: for six elements, differences between mean shifts were 0.32 V off, where 0.25 was allowed and predicting no change gives 0.44. That supports a large change's direction, and not its size. The other quantities are unchecked. No measured shift was compared for Ba.", "limits": "There is no silicon channel, gate metal or fixed charge, and the layer was put at the interface by hand. The potentials have no explicit long-range electrostatics. PET-MAD's energies favour large dipoles more than r²SCAN's do, so it probably exaggerates differences between layers. The slab's free faces can set its gap. The melt's height is fixed by an assumed volume for each oxide, which the added thickness mostly repeats.", "note": "This is one small glass. Its step scatters from glass to glass by 0.6 to 1.2 V, depending on the layer, so only the mean of many is a prediction. A state's shares are as the DFT code divides it among the atoms, and another division would give other shares.", "zero_of_the_shifts": "The blank only adds HfO₂ to HfO₂, which should shift nothing, yet its vacuum step lies 0.26 ± 0.05 V from that of the stack with no layer, for an unknown cause. So the zero of these shifts is unsure by about that much, and those from the blank were mostly more negative than the measured ones.", "threshold_shift_of_all_cells_V": {"mean": -0.51, "standard_error": 0.082, "cells": 127, "mean_from_the_stack_with_no_layer": -0.246}, "r2SCAN": {"vacuum_step_hafnia_less_silica_eV": -1.512, "slab_gap_eV": 2.825, "highest_filled_state_shares": {"Si": 0.05, "O": 0.94, "Hf": 0.0, "Ta": 0.0, "Ba": 0.01}, "lowest_empty_state_shares": {"Si": 0.0, "O": 0.35, "Hf": 0.12, "Ta": 0.53, "Ba": 0.0}, "threshold_shift_V": -0.094, "largest_force_left_eV_per_angstrom": 0.092, "dopants": {"Ba": {"effective_coordination_number": 5.17, "oxygen_bond_angstrom": 2.721, "share_of_its_oxygens_on_Si": 0.67, "share_of_its_oxygens_on_Hf": 0.25}, "Ta": {"effective_coordination_number": 4.67, "oxygen_bond_angstrom": 1.906, "share_of_its_oxygens_on_Si": 0.08, "share_of_its_oxygens_on_Hf": 0.76}}, "Si_O_Si_bridges": 42, "oxygens_on_one_Si": 12, "O_O_bonds": 0}, "structure_from_the_learned_potentials": {"cell_angstrom": [10.5, 10.5, 30.0], "elements": "Si Si O O Si O O Si O Si Si Si O O O O Si Si O O O O Si O O O O O Si O Si O O O O O Si O Si O Si O O O O O O O O O Si O Si Si Si Si O Si O O O O O Si Si O O O O O O Si O Hf O Hf O O O O O O O O O Hf O Hf Hf O O O O O O Hf Hf O Hf Hf O O O O O O Hf Hf O Hf Hf Hf O O Hf O Hf O O Hf O Hf O O Hf Hf O Hf O O O O O O Hf O O O O Hf O Hf O O O O O O O O O Ta O O Ta Ta O Ta Ta O O O O O Ba Ta O O Ba", "tags": "0110000100011010001011010101101001010110101110000001011100011110110101012221211111212112122112121111211222211121222122222222121122211122112211111111111111111111111111111", "positions_angstrom": [[4.136, 7.156, 6.376], [5.82, 9.662, 16.525], [7.504, 2.679, 11.131], [8.192, 3.64, 8.694], [0.783, 10.255, 6.028], [3.46, 0.611, 9.06], [5.888, 6.121, 8.594], [4.055, 6.221, 11.541], [10.328, 5.417, 7.972], [1.398, 2.364, 6.521], [1.23, 7.497, 5.947], [4.413, 0.63, 12.707], [4.8, 8.376, 16.218], [1.045, 3.868, 6.097], [2.482, 2.75, 10.12], [9.166, 0.664, 8.893], [3.33, 0.616, 7.452], [4.938, 7.411, 8.991], [5.368, 5.44, 12.059], [4.761, 0.127, 6.913], [8.73, 6.069, 18.863], [4.092, 1.85, 13.707], [5.347, 4.935, 7.572], [3.174, 0.584, 11.648], [4.253, 4.158, 8.481], [4.505, 9.715, 13.44], [7.31, 9.97, 7.129], [1.147, 6.582, 10.139], [8.296, 6.1, 11.98], [4.71, 5.647, 6.256], [8.551, 3.497, 10.243], [0.608, 2.029, 7.902], [0.932, 1.259, 5.392], [1.025, 0.635, 10.116], [3.703, 7.352, 7.934], [3.244, 5.058, 10.755], [5.804, 9.42, 7.197], [4.961, 2.996, 10.706], [6.026, 5.399, 13.541], [8.168, 1.87, 6.747], [10.47, 1.537, 9.304], [9.794, 10.191, 6.624], [5.497, 6.658, 14.37], [6.398, 1.076, 9.336], [9.865, 6.642, 12.272], [0.265, 6.257, 5.503], [1.03, 7.616, 7.576], [5.348, 8.243, 6.129], [2.071, 10.156, 7.046], [5.714, 8.797, 8.701], [7.937, 3.423, 7.12], [10.011, 2.734, 10.303], [8.584, 0.428, 7.371], [2.565, 1.122, 10.286], [3.765, 3.756, 9.973], [0.117, 7.489, 11.081], [6.418, 3.913, 6.944], [10.377, 4.962, 6.41], [2.784, 7.264, 5.519], [4.464, 7.411, 10.502], [0.596, 8.835, 11.82], [8.785, 4.901, 10.957], [0.398, 3.111, 16.143], [0.256, 6.779, 8.741], [6.148, 1.888, 10.641], [7.666, 5.364, 13.324], [2.973, 2.084, 6.823], [9.692, 7.712, 9.643], [0.846, 8.879, 5.176], [7.4, 7.238, 11.427], [8.918, 4.305, 6.165], [4.086, 3.258, 14.472], [3.635, 0.327, 24.76], [10.255, 7.325, 23.296], [6.121, 2.076, 22.996], [8.217, 6.075, 20.838], [6.119, 5.574, 23.003], [2.705, 4.117, 14.248], [1.692, 9.083, 20.102], [1.977, 0.379, 17.75], [8.525, 4.312, 16.317], [2.535, 3.993, 20.76], [0.87, 9.073, 23.004], [0.782, 1.134, 13.38], [0.868, 5.576, 23.009], [2.01, 4.387, 16.26], [4.604, 5.578, 19.028], [2.342, 2.076, 24.388], [3.576, 8.837, 20.632], [8.884, 3.824, 24.765], [8.844, 2.08, 22.8], [7.435, 0.757, 20.61], [10.096, 0.187, 21.104], [3.597, 2.082, 22.804], [8.145, 3.051, 18.587], [10.255, 3.825, 23.293], [0.681, 0.132, 19.24], [8.833, 1.03, 16.474], [8.512, 9.542, 16.644], [8.29, 2.621, 20.545], [6.12, 9.074, 23.001], [4.741, 7.211, 21.233], [10.04, 3.685, 21.034], [3.596, 9.073, 22.807], [3.633, 3.825, 24.762], [8.842, 5.574, 22.808], [2.341, 5.574, 24.393], [0.74, 7.128, 19.448], [2.306, 3.3, 17.989], [8.401, 9.591, 20.613], [2.341, 9.074, 24.391], [0.654, 7.642, 15.806], [8.884, 0.328, 24.755], [8.882, 7.325, 24.766], [7.59, 9.073, 24.389], [10.009, 7.184, 21.055], [10.258, 0.325, 23.288], [6.442, 3.824, 24.814], [3.592, 5.574, 22.806], [7.592, 2.076, 24.385], [3.632, 7.324, 24.761], [5.008, 0.326, 23.29], [6.445, 0.327, 24.814], [1.192, 3.823, 24.82], [1.001, 3.554, 19.567], [7.59, 5.574, 24.391], [4.828, 3.761, 21.214], [3.483, 1.597, 17.471], [1.195, 0.326, 24.814], [1.192, 7.327, 24.824], [6.442, 7.326, 24.817], [10.037, 9.277, 15.04], [0.702, 5.723, 15.488], [0.838, 8.031, 17.695], [5.004, 3.825, 23.289], [8.844, 9.071, 22.806], [4.305, 0.263, 21.1], [2.423, 6.688, 20.428], [0.87, 2.077, 23.001], [5.005, 7.323, 23.29], [9.388, 9.651, 18.758], [3.982, 8.009, 14.201], [7.38, 7.811, 20.718], [3.825, 3.03, 16.063], [3.165, 6.123, 16.736], [4.158, 8.295, 18.801], [7.345, 4.272, 20.886], [8.91, 7.422, 16.354], [6.984, 9.737, 15.389], [10.372, 2.027, 18.703], [1.959, 1.595, 20.241], [10.452, 10.038, 13.267], [5.798, 0.873, 11.906], [3.23, 6.922, 12.704], [3.883, 5.477, 20.732], [8.124, 5.924, 17.132], [6.305, 6.195, 17.132], [9.322, 2.656, 17.122], [3.691, 2.114, 20.737], [0.747, 5.299, 18.676], [5.496, 4.017, 14.235], [6.823, 9.273, 17.774], [4.886, 0.437, 16.686], [4.528, 2.037, 19.103], [7.546, 9.536, 10.646], [4.569, 6.928, 17.588], [2.171, 8.365, 14.854], [8.871, 10.474, 12.63], [0.468, 3.652, 13.026]]}, "structure_after_r2SCAN": {"cell_angstrom": [10.5, 10.5, 30.0], "elements": "Si Si O O Si O O Si O Si Si Si O O O O Si Si O O O O Si O O O O O Si O Si O O O O O Si O Si O Si O O O O O O O O O Si O Si Si Si Si O Si O O O O O Si Si O O O O O O Si O Hf O Hf O O O O O O O O O Hf O Hf Hf O O O O O O Hf Hf O Hf Hf O O O O O O Hf Hf O Hf Hf Hf O O Hf O Hf O O Hf O Hf O O Hf Hf O Hf O O O O O O Hf O O O O Hf O Hf O O O O O O O O O Ta O O Ta Ta O Ta Ta O O O O O Ba Ta O O Ba", "tags": "0110000100011010001011010101101001010110101110000001011100011110110101012221211111212112122112121111211222211121222122222222121122211122112211111111111111111111111111111", "positions_angstrom": [[4.136, 7.156, 6.376], [6.303, 9.544, 16.551], [7.556, 2.718, 11.138], [8.192, 3.64, 8.694], [0.783, 10.255, 6.028], [3.46, 0.611, 9.06], [5.888, 6.121, 8.594], [4.196, 6.189, 11.566], [10.328, 5.417, 7.972], [1.398, 2.364, 6.521], [1.23, 7.497, 5.947], [4.521, 0.516, 12.659], [5.286, 8.265, 16.228], [1.045, 3.868, 6.097], [2.531, 2.738, 10.151], [9.166, 0.664, 8.893], [3.33, 0.616, 7.452], [4.938, 7.411, 8.991], [5.555, 5.438, 12.012], [4.761, 0.127, 6.913], [9.146, 5.74, 18.888], [4.199, 1.626, 13.779], [5.347, 4.935, 7.572], [3.241, 0.532, 11.645], [4.253, 4.158, 8.481], [4.748, 9.57, 13.303], [7.31, 9.97, 7.129], [1.214, 6.553, 10.09], [8.431, 6.093, 11.987], [4.71, 5.647, 6.256], [8.6, 3.528, 10.231], [0.608, 2.029, 7.902], [0.932, 1.259, 5.392], [1.04, 0.639, 10.135], [3.703, 7.352, 7.934], [3.342, 5.049, 10.806], [5.804, 9.42, 7.197], [5.021, 3.001, 10.693], [6.212, 5.236, 13.479], [8.168, 1.87, 6.747], [10.481, 1.535, 9.307], [9.794, 10.191, 6.624], [5.691, 6.392, 14.45], [6.471, 1.098, 9.32], [10.015, 6.573, 12.274], [0.265, 6.257, 5.503], [1.03, 7.616, 7.576], [5.348, 8.243, 6.129], [2.071, 10.156, 7.046], [5.714, 8.797, 8.701], [7.937, 3.423, 7.12], [10.038, 2.745, 10.292], [8.584, 0.428, 7.371], [2.589, 1.11, 10.306], [3.802, 3.748, 9.984], [0.235, 7.448, 11.079], [6.418, 3.913, 6.944], [10.377, 4.962, 6.41], [2.784, 7.264, 5.519], [4.518, 7.4, 10.52], [0.781, 8.764, 11.832], [8.807, 4.979, 10.847], [0.849, 3.02, 16.279], [0.256, 6.779, 8.741], [6.218, 1.914, 10.619], [7.855, 5.24, 13.291], [2.973, 2.084, 6.823], [9.74, 7.713, 9.692], [0.846, 8.879, 5.176], [7.524, 7.292, 11.599], [8.918, 4.305, 6.165], [4.324, 3.08, 14.431], [4.253, 0.181, 24.82], [10.873, 7.179, 23.356], [6.739, 1.93, 23.056], [8.837, 5.867, 20.894], [6.737, 5.429, 23.064], [2.953, 3.968, 14.302], [2.295, 8.989, 20.161], [2.521, 0.286, 17.789], [8.958, 4.1, 16.342], [3.134, 3.87, 20.799], [1.488, 8.927, 23.064], [0.829, 1.096, 13.406], [1.485, 5.43, 23.07], [2.463, 4.288, 16.345], [5.143, 5.46, 19.053], [2.96, 1.93, 24.448], [4.178, 8.689, 20.694], [9.502, 3.678, 24.825], [9.462, 1.935, 22.861], [7.998, 0.565, 20.768], [10.681, 0.054, 21.164], [4.215, 1.936, 22.864], [8.588, 2.799, 18.689], [10.873, 3.679, 23.353], [1.243, 0.005, 19.276], [9.323, 0.889, 16.502], [8.982, 9.405, 16.727], [8.902, 2.414, 20.653], [6.738, 8.928, 23.061], [5.376, 7.065, 21.286], [10.63, 3.562, 21.11], [4.214, 8.927, 22.868], [4.251, 3.679, 24.823], [9.46, 5.428, 22.868], [2.959, 5.428, 24.453], [1.399, 7.038, 19.551], [2.833, 3.189, 18.038], [8.994, 9.423, 20.701], [2.959, 8.928, 24.452], [1.09, 7.552, 15.915], [9.502, 0.182, 24.815], [9.5, 7.179, 24.826], [8.208, 8.928, 24.449], [10.615, 7.021, 21.084], [10.876, 0.18, 23.348], [7.06, 3.678, 24.874], [4.21, 5.428, 22.866], [8.21, 1.93, 24.445], [4.25, 7.178, 24.821], [5.626, 0.18, 23.35], [7.063, 0.181, 24.874], [1.81, 3.678, 24.88], [1.578, 3.437, 19.641], [8.208, 5.428, 24.451], [5.422, 3.617, 21.262], [4.012, 1.51, 17.492], [1.813, 0.18, 24.874], [1.81, 7.181, 24.884], [7.06, 7.18, 24.877], [10.444, 9.138, 15.086], [1.108, 5.626, 15.597], [1.332, 7.952, 17.796], [5.622, 3.679, 23.349], [9.462, 8.925, 22.866], [4.892, 0.125, 21.146], [3.055, 6.605, 20.55], [1.488, 1.931, 23.061], [5.623, 7.177, 23.35], [9.905, 9.562, 18.822], [4.344, 7.907, 14.232], [8.011, 7.61, 20.796], [4.256, 2.937, 16.052], [3.608, 6.018, 16.828], [4.698, 8.154, 18.842], [7.969, 4.055, 21.033], [9.399, 7.296, 16.492], [7.484, 9.581, 15.434], [10.897, 1.917, 18.8], [2.515, 1.478, 20.302], [10.625, 9.943, 13.29], [5.88, 0.879, 11.868], [3.444, 6.86, 12.798], [4.507, 5.339, 20.784], [8.599, 5.741, 17.151], [6.796, 6.067, 17.124], [9.772, 2.485, 17.239], [4.264, 1.974, 20.783], [1.311, 5.207, 18.791], [5.715, 3.777, 14.008], [7.273, 9.17, 17.827], [5.391, 0.338, 16.685], [5.062, 1.916, 19.131], [7.586, 9.537, 10.672], [5.067, 6.81, 17.596], [2.64, 8.288, 15.047], [8.99, 10.25, 12.73], [0.461, 3.64, 13.457]]}, "run_times": ["melt and quench of 2 cells with the learned potential PET-MAD, 64 runs (169 atoms): 2,035 to 5,130 s each on 4 vCPUs (AMD EPYC, Intel Xeon).", "r²SCAN relaxation, 128 runs (169 atoms): 124 to 1,449 s each on 16 vCPUs (AMD EPYC, Intel Xeon).", "HSE06 single point, 4 runs (169 atoms): 440 to 736 s each on 16 vCPUs (AMD EPYC, Intel Xeon)."]}